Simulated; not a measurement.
{"formula": "Hf6CN2", "space_group": "P-31m", "property": "surface energy and work function", "of": {"face": "(0 0 0 1)", "termination": "3 Hf, with CN2 at 1.27 Å beneath it as cut"}, "method": {"name": "r²SCAN on a slab", "program": "dft", "known_error": "In our r²SCAN tests, work functions were 0.2 eV too low on average and up to 0.7 (37 faces of 16 crystals), and five elements' mean surface energies within 21% of measurement; compounds' are untested."}, "notes": ["The surface stress is rough: in our test on one face of a metal, it went from 0.8 to 1.9 N/m with the mesh and the thickness.", "The cut breaks 33.0 Hf–Hf (3.25 to 3.26 Å) bonds per nm², for the two new faces together.", "The slab is bare and stoichiometric. A learned potential (PET-OMat) chose its cut and starting positions, from which r²SCAN relaxed it. A reconstruction may have been missed, and no other thickness was tried.", "The values leave out spin–orbit coupling."], "structure": {"cell": {"a": 5.611, "c": 5.211}, "sites": [["Hf", "6k", 0.3346, 0, 0.2445], ["C", "1a", 0, 0, 0], ["N", "2c", "1/3", "2/3", 0]], "relaxed_in": "r²SCAN", "starting_structure": "a calculated one from the Alexandria database", "slab": {"atoms": 27, "thickness_A": 15.6, "surface_cell": {"a": 5.61, "b": 5.61, "gamma": 120.0}}}, "values": {"surface_energy_J_per_m2": 2.18, "work_function_eV": 4.72, "tensile_surface_stress_averaged_over_directions_N_per_m": 1.5, "outer_atoms_move_out_from_slab_middle_A": {"Hf": -0.04}}, "ground_state": {"method": "r²SCAN", "program": "dft", "energy_above_hull_meV_per_atom": 19, "magnetic_order": "none"}, "run_times": {"this_property": ["The learned potential PET-OMat, first guess at the structure, which DFT may not use (9 atoms): 8 s on 4 vCPUs (Intel Xeon).", "The learned potential PET-OMat, screening and relaxations of candidate slabs, 3 runs (at most 112 atoms): from 36 s (1 face) to 2.4 min (13 faces) on 16 vCPUs, summing to 3.7 min.", "r²SCAN relaxation in a fixed cell, 2 runs (27 atoms, 49 k-points, cell with vacuum, 5 steps): 18 to 59 s each on 16 vCPUs (AMD EPYC).", "r²SCAN single point, 3 runs: from 19 s (9 atoms, 1,300 k-points) to 2.9 min (9 atoms, 1,540 k-points) on 4 vCPUs, summing to 4.1 min.", "r²SCAN single point (27 atoms, 110 k-points, cell with vacuum): 60 s on 16 vCPUs (AMD EPYC).", "r²SCAN relaxation in a fixed cell (27 atoms, 35 k-points, cell with vacuum, 6 steps): 61 s on 16 vCPUs (Intel Xeon).", "r²SCAN single point, 2 runs: 28 s (9 atoms, 1,520 k-points) and 3.2 min (27 atoms, 80 k-points, cell with vacuum) on 16 vCPUs.", "Together these used 3.1 vCPU-hours.", "These runs were for 3 cuts of its faces together."]}}